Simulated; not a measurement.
{"formula": "Y3IrS2", "space_group": "I4/mmm", "property": "Mössbauer parameters", "of": {"nucleus": "193Ir"}, "method": {"name": "r²SCAN", "program": "dft", "known_error": "These runs use's own PAW data, which differ from the ground state's."}, "notes": ["Spin–orbit coupling is left out, which can move the gradients at and beside Ir. In our tests it moved some heavy elements' by next to nothing, and Bi's in Bi₂Se₃ by over half."], "structure": {"cell": {"a": 3.978, "c": 16.925}, "sites": [["Y", "2a", 0, 0, 0], ["Y", "4e", 0, 0, 0.3411], ["Ir", "2b", 0, 0, 0.5], ["S", "4e", 0, 0, 0.1743]], "relaxed_in": "r²SCAN", "starting_structure": "a calculated one from the Alexandria database"}, "values": {"sites": {"Ir": {"isomer_shift_mm_per_s": 3.3, "quadrupole_splitting_mm_per_s": 3.62, "Vzz_1e21_V_per_m2": 23.5, "asymmetry": 0, "Vzz_axis": "along c (towards a neighbouring Y)"}}}, "ground_state": {"method": "r²SCAN", "program": "dft", "energy_above_hull_meV_per_atom": 55, "magnetic_order": "none"}, "notes_on_the_results": {"notes": ["The parameters are for atoms at rest. Velocities are for the γ ray of 73 keV. The splitting has the sign of eQVzz, for the ground level's tabulated quadrupole moment Q of +751 mb (Stone, IAEA, INDC(NDS)-0833, 2021).", "At Ir, a coarser mesh of k-points changes the quadrupole splitting by 0.19 mm/s.", "By Löwdin's projections in the DFT code, Ir's d orbitals hold 8.25 electrons, and dxy + dx²−y² − (dxz + dyz)/2 − dz² is +0.10, with z along the axis of Vzz. These counts move charge from anions to cations, so they compare only between sites with like neighbours, and to about 0.03 electron. A positive imbalance makes Vzz more positive, but uneven p orbitals, which aren't counted, often outweigh it.", "The isomer shift is against Ir metal, from the density at the nucleus by a straight line that is fitted to the measured shifts of 7 sites. So few sites make the known error itself unsure, and five of them are complex ions, which we calculated in salts of our own choice."]}, "run_times": {"this_property": ["r²SCAN single point with electric field gradients (6 atoms, 3,087 k-points): 32 s on 4 vCPUs (Intel Xeon).", "r²SCAN single point with electric field gradients on a coarser k-mesh as a check (6 atoms, 1,600 k-points): 15 s on 4 vCPUs (Intel Xeon).", "r²SCAN single point (6 atoms, 675 k-points): 11 s on 4 vCPUs (AMD EPYC).", "Together these used 3.9 vCPU-minutes."]}}